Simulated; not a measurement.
{"formula": "AgPS3", "space_group": "P4_2/mnm", "property": "phonon spectrum", "method": {"name": "harmonic phonons by finite displacements in r²SCAN+rVV10", "program": "Our DFT code for the forces and phonopy 4.13 for the interpolation, with our own scripts for the force constants and sums", "known_error": "In our tests of r²SCAN, 11 of 136 crystals with a measured structure had an imaginary mode, and in 7 crystals whose lowest mode was at 20i to 73i cm⁻¹, VASP's lay within 9 cm⁻¹ of it."}, "notes": ["The force constants are from frozen waves at 6 distinct wavevectors, on a superlattice that is at least 10 Å across.", "The LO–TO splitting is from Born charges and ε∞ found by perturbation theory in our DFT code with r²SCAN.", "The optical frequencies at Γ are without the shift of the longitudinal modes.", "The zone's boundary is listed only where a wave doubles the cell.", "The dispersion's lines are in the reciprocal axes of the conventional cell, and run from Γ up to the wave that doubles the primitive cell. A point with * is interpolated, which is least sure for the lowest branches, and can make a real mode imaginary. At ζ = 0 the longitudinal modes have their shift for that direction.", "A negative frequency is an imaginary one.", "The remaining notes are on the crystal's structure and ground state.", "r²SCAN+rVV10 puts Cu's and Ag's filled d levels too high, so such a compound's gap is typically 0.6 to 1.1 eV too narrow, and can close."], "caution": "Some of these results are doubtful; see the notes after them.", "structure": {"cell": {"a": 5.345, "c": 16.301}, "sites": [["Ag", "4d", 0, 0.5, 0.25], ["P", "4e", 0, 0, 0.0878], ["S", "4f", 0.2074, 0.2074, 0], ["S", "8j", 0.2678, 0.2678, 0.3526]], "relaxed_in": "r²SCAN+rVV10", "starting_structure": "a guess, made by putting other elements into another crystal's structure, and relaxing or resizing it with learned potentials"}, "values": {"has_imaginary_modes": true, "most_imaginary_frequency_cm-1": -14, "most_imaginary_at": "Γ", "highest_frequency_cm-1": 615, "optical_frequencies_at_gamma_cm-1": [-14, -14, 19, 19, 28, 28, 41, 41, 44, 52, 80, 91, 91, 99, 99, 119, 128, 128, 140, 140, 141, 143, 144, 210, 216, 228, 230, 230, 230, 230, 235, 252, 253, 258, 258, 258, 258, 267, 268, 296, 298, 363, 363, 389, 398, 421, 421, 491, 539, 539, 552, 576, 576, 579, 579, 584, 584], "highest_longitudinal_frequency_at_gamma_cm-1": 610, "frequencies_at_zone_boundary_cm-1": {"Z": [-14, -14, 4, 4, 18, 18, 28, 28, 41, 41, 48, 48, 49, 49, 86, 86, 105, 105, 124, 124, 136, 136, 142, 142, 142, 142, 212, 212, 228, 228, 232, 232, 233, 233, 252, 252, 257, 257, 260, 260, 267, 267, 297, 297, 363, 363, 397, 397, 421, 421, 539, 539, 552, 552, 576, 576, 579, 579, 584, 584], "X": [21, 21, 29, 29, 34, 34, 35, 35, 48, 48, 49, 49, 57, 57, 86, 86, 110, 110, 128, 128, 129, 129, 136, 136, 160, 160, 209, 209, 226, 226, 234, 234, 236, 236, 238, 238, 249, 249, 261, 261, 270, 270, 296, 296, 365, 365, 389, 389, 420, 420, 484, 484, 544, 544, 570, 570, 597, 597, 602, 602], "M": [23, 23, 29, 29, 34, 34, 44, 44, 46, 46, 50, 50, 53, 53, 78, 78, 107, 107, 118, 118, 126, 126, 144, 144, 174, 174, 206, 206, 208, 208, 210, 210, 230, 230, 241, 241, 257, 257, 270, 270, 283, 283, 302, 302, 368, 368, 388, 388, 419, 419, 474, 474, 550, 550, 570, 570, 613, 613, 614, 614], "A": [23, 23, 29, 29, 34, 34, 44, 44, 45, 45, 50, 50, 53, 53, 78, 78, 107, 107, 119, 119, 126, 126, 143, 143, 175, 175, 206, 206, 208, 208, 210, 210, 230, 230, 241, 241, 257, 257, 270, 270, 283, 283, 302, 302, 368, 368, 388, 388, 419, 419, 474, 474, 550, 550, 570, 570, 613, 613, 615, 615], "R": [24, 24, 29, 29, 30, 30, 38, 38, 41, 41, 51, 51, 58, 58, 88, 88, 110, 110, 124, 124, 129, 129, 140, 140, 160, 160, 209, 209, 226, 226, 235, 235, 235, 235, 239, 239, 249, 249, 261, 261, 270, 270, 297, 297, 365, 365, 389, 389, 420, 420, 484, 484, 544, 544, 570, 570, 598, 598, 602, 602]}, "dispersion_cm-1": {"(ζ, 0, 0)": {"ζ = 0": [-14, -12, 0, 0, 0, 19, 19, 28, 28, 41, 44, 47, 52, 80, 91, 91, 99, 101, 119, 128, 128, 140, 140, 141, 143, 144, 210, 216, 228, 230, 230, 230, 232, 235, 252, 253, 258, 258, 258, 259, 267, 268, 296, 298, 363, 363, 389, 398, 421, 421, 491, 539, 540, 552, 576, 576, 579, 579, 584, 610], "ζ = 1/4*": [19, 19, 20, 20, 24, 29, 31, 34, 35, 39, 43, 50, 51, 70, 87, 89, 104, 108, 123, 130, 131, 132, 136, 138, 150, 156, 209, 212, 224, 229, 233, 235, 235, 235, 242, 248, 249, 256, 260, 264, 265, 271, 296, 297, 364, 364, 388, 395, 420, 421, 485, 514, 542, 542, 572, 575, 586, 592, 593, 608], "ζ = 1/2": [21, 21, 29, 29, 34, 34, 35, 35, 48, 48, 49, 49, 57, 57, 86, 86, 110, 110, 128, 128, 129, 129, 136, 136, 160, 160, 209, 209, 226, 226, 234, 234, 236, 236, 238, 238, 249, 249, 261, 261, 270, 270, 296, 296, 365, 365, 389, 389, 420, 420, 484, 484, 544, 544, 570, 570, 597, 597, 602, 602]}, "(ζ, ζ, 0)": {"ζ = 0": [-14, -12, 0, 0, 0, 19, 19, 28, 28, 41, 44, 47, 52, 80, 91, 91, 99, 101, 119, 128, 128, 140, 140, 141, 143, 144, 210, 216, 228, 230, 230, 230, 232, 235, 252, 253, 258, 258, 258, 259, 267, 268, 296, 298, 363, 363, 389, 398, 421, 421, 491, 539, 540, 552, 576, 576, 579, 579, 584, 610], "ζ = 5/24*": [-15, 20, 23, 24, 26, 28, 30, 32, 40, 42, 44, 50, 57, 71, 86, 86, 103, 110, 122, 128, 131, 132, 133, 139, 150, 161, 209, 212, 223, 224, 231, 231, 235, 239, 240, 244, 246, 258, 260, 266, 267, 276, 297, 300, 364, 364, 388, 394, 420, 420, 482, 506, 543, 543, 571, 575, 590, 593, 596, 610], "ζ = 1/4*": [-12, 20, 26, 26, 29, 30, 30, 32, 42, 43, 47, 49, 58, 69, 84, 85, 105, 112, 123, 126, 128, 129, 135, 139, 154, 164, 209, 211, 221, 224, 230, 230, 231, 235, 240, 240, 250, 257, 260, 267, 271, 277, 297, 300, 365, 365, 387, 393, 420, 420, 480, 497, 544, 545, 571, 573, 595, 597, 600, 610], "ζ = 1/2": [23, 23, 29, 29, 34, 34, 44, 44, 46, 46, 50, 50, 53, 53, 78, 78, 107, 107, 118, 118, 126, 126, 144, 144, 174, 174, 206, 206, 208, 208, 210, 210, 230, 230, 241, 241, 257, 257, 270, 270, 283, 283, 302, 302, 368, 368, 388, 388, 419, 419, 474, 474, 550, 550, 570, 570, 613, 613, 614, 614]}, "(0, 0, ζ)": {"ζ = 0": [-14, -14, 0, 0, 0, 19, 19, 28, 28, 41, 41, 44, 52, 80, 91, 91, 99, 99, 119, 128, 128, 140, 140, 141, 143, 147, 210, 216, 228, 230, 230, 230, 230, 237, 252, 253, 258, 258, 258, 258, 267, 268, 296, 298, 363, 363, 396, 398, 421, 421, 539, 539, 552, 552, 576, 576, 579, 579, 584, 584], "ζ = 1/4*": [-14, -14, 2, 2, 19, 19, 25, 28, 28, 41, 41, 45, 50, 70, 88, 88, 102, 102, 126, 126, 126, 141, 141, 142, 143, 144, 210, 214, 229, 229, 229, 231, 231, 236, 252, 253, 257, 257, 259, 259, 267, 268, 296, 298, 363, 363, 396, 398, 421, 421, 539, 539, 552, 552, 576, 576, 579, 579, 584, 584], "ζ = 1/2": [-14, -14, 4, 4, 18, 18, 28, 28, 41, 41, 48, 48, 49, 49, 86, 86, 105, 105, 124, 124, 136, 136, 142, 142, 142, 142, 212, 212, 228, 228, 232, 232, 233, 233, 252, 252, 257, 257, 260, 260, 267, 267, 297, 297, 363, 363, 397, 397, 421, 421, 539, 539, 552, 552, 576, 576, 579, 579, 584, 584]}}, "density_of_states": {"bin_width_cm-1": 40, "percent_of_modes": [13, 10, 7, 11, 2, 15, 11, 4, 0, 7, 3, 1, 2, 4, 6, 4], "percent_imaginary": 0.4}, "mean_frequency_cm-1": null, "zero_point_energy_meV_per_atom": null, "vibrational_entropy_J_per_K_mol_atoms": null, "isochoric_heat_capacity_J_per_K_mol_atoms": null}, "ground_state": {"method": "r²SCAN+rVV10", "program": "our DFT code", "energy_above_hull_meV_per_atom": 21, "magnetic_order": "none"}, "notes_on_the_results": {"notes": ["There are imaginary modes at 2 of the 6 wavevectors that were calculated. The lowest calculated mode is 14i cm⁻¹ at Γ. It has 70% of its kinetic energy on Ag and 27% on S, and moves the atoms mostly perpendicular to c. Ag moves furthest. So the crystal would probably distort at 0 K, unless zero-point motion prevents it. Heat can make such a structure stable, which harmonic phonons can't show.", "The sums over the modes don't count as values, since they need every mode to be real. With every imaginary mode, which is 0.4% of all, taken as a real one of the same size, the sums over the zone give a mean frequency of 240 cm⁻¹, a zero-point energy of 44.7 meV per atom, and at 298 K an entropy of 33.1 and a heat capacity of 21.5 J/(K·mol of atoms). The lowest gap in the spectrum runs from 92 to 99 cm⁻¹.", "The remaining notes are on the crystal's structure and ground state.", "The crystal lies 21 meV per atom above another structure of this formula, a measured one (COD 2105351) in space group C2/m."]}, "run_times": {"this_property": ["Our DFT code, r²SCAN+rVV10 single point (20 atoms, 64 k-points): 28 s on 4 vCPUs (AMD EPYC).", "Our DFT code, r²SCAN+rVV10 single point, 41 runs: from 8 s (20 atoms, 64 k-points) to 44 s (40 atoms, 32 k-points) on 16 vCPUs (AMD EPYC), summing to 21 min.", "Our DFT code, r²SCAN DFPT permittivity and Born charges with their ground state (20 atoms, 32 k-points, further k-points of its own for the field's response): 23 s on 16 vCPUs (AMD EPYC).", "phonopy, phonon spectrum and thermal properties from given force constants (20 atoms): 7 s on 4 vCPUs (Intel Xeon).", "phonopy, phonon density of states from given force constants (20 atoms): 2 s on 4 vCPUs (Intel Xeon).", "phonopy, phonon dispersion from given force constants (20 atoms): 2 s on 4 vCPUs (Intel Xeon).", "Together these used 5.7 vCPU-hours."]}}